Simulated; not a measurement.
{"formula": "Mn2CrSe4", "space_group": "P-1", "property": "orbital make-up of the electronic states", "method": {"name": "r²SCAN, with Löwdin's projections of the states", "program": "our DFT code", "known_error": "In our tests on 61 crystals, our DFT code and VASP agreed within 0.05 eV on a centre and 1 point on a share nine times in ten, but another choice of orbitals often changes a share by 10 to 60% of itself, and typically moves a centre by 0.1 eV, or by 0.3 for an early metal's d and 0.7 for a metal's p."}, "notes": ["Our DFT code projects the states on free atoms' orbitals, made orthogonal by Löwdin's method, and our own script averages over energy, so counts and shares are approximate.", "A shell's centre is the mean energy of the middle 80% of its filled states, over all its element's atoms, and its marks are the means around their 10% and 90% points. Its count includes its share of the bonds, so a formally empty shell has one too.", "Energies are from the Fermi level, and states are counted down to −12 eV, or −17 for Cr 3d and Se 4p. A shell may have gaps between its marks, so its centre is a mean and needn't be a level. Weight in a distant band can pull a mark far out, and the centre too.", "Densities of states are of both spins, and are converged to about 5%, except beside narrow peaks and in dips. Those at the Fermi level are averaged over about 0.1 eV, so beside a steep edge they take in its tail.", "The rest of the states lies in shells that aren't named, such as most elements' outer s, or in no orbital, as between the atoms. Most metals' empty p shells aren't projected on, so their neighbours' counts and shares take in part of that weight.", "These states are calculated without spin–orbit coupling, which would split Se 4p.", "The remaining notes are on the crystal's structure and ground state.", "Without a U, r²SCAN can turn an insulating sulfide or selenide with moments into a metal, as r²SCAN did GaV₄S₈ in our tests, though most such metals had no gap in HSE06 either.", "r²SCAN can give a metal moments that are too large, or that the real one lacks, and can choose the wrong order."], "caution": "The crystal's structure or ground state is in some doubt; see the notes after the results.", "values": {"filled_shells": {"Mn 3d": {"electrons_per_atom": 5.3, "centre_eV": -3.33, "lower_mark_eV": -4.6, "upper_mark_eV": -1.4}, "Cr 3d": {"electrons_per_atom": 4.8, "centre_eV": -2.6, "lower_mark_eV": -5.0, "upper_mark_eV": -1.2}, "Se 4p": {"electrons_per_atom": 4.7, "centre_eV": -3.3, "lower_mark_eV": -5.4, "upper_mark_eV": -1.0}}, "states_at_the_fermi_level_per_eV_per_atom": 0.16, "mean_states_per_eV_per_atom_in_ranges_from_the_fermi_level": {"−1.5 to 0 eV": 0.48, "−0.3 to 0 eV": 0.24, "0 to 0.3 eV": 0.23, "0 to 1.5 eV": 0.29}, "shares_at_the_fermi_level_percent": {"Se 4p": 56, "Mn 3d": 26, "Cr 3d": 12, "the rest": 5}, "states_at_the_fermi_level_per_eV_per_atom_of_its_element": {"Mn 3d": 0.15, "Cr 3d": 0.14, "Se 4p": 0.15}}, "structure": {"cell": {"a": 3.763, "b": 6.455, "c": 6.724, "alpha": 63.99, "beta": 74.96, "gamma": 86.47}, "sites": [["Mn", "2i", 0.2938, 0.302, 0.46], ["Cr", "1a", 0, 0, 0], ["Se", "2i", 0.1045, 0.4341, 0.776], ["Se", "2i", 0.3794, 0.0244, 0.263]], "relaxed_in": "r²SCAN", "starting_structure": "a calculated one from the Alexandria database"}, "ground_state": {"method": "r²SCAN", "program": "our DFT code", "energy_above_hull_meV_per_atom": 58, "magnetic_order": "antiferromagnetic", "kind_of_order_is_decided_in_this_method": false}, "notes_on_the_results": {"notes": ["Within 1.5 eV of the Fermi level the density of states, per eV and atom and averaged over about 0.1 eV, is highest (0.90) at the lower end of that range. Within 1.5 eV of the Fermi level it is lowest (0.073) at +1.45 eV.", "The remaining notes are on the crystal's structure and ground state.", "The crystal's relaxation began in space group C2/m with 7 atoms in the primitive cell, and didn't keep that symmetry.", "Another structure of this formula, one built by analogy with a form of Mn₂CrO₄, in space group Imma, lies 38 meV per atom below the crystal.", "The magnetic order is undecided, since the lowest states are too close to rank with confidence.", "Against the structure on which the magnetic orders were first compared, the lowest one's relaxation strains the crystal by up to 4.4% and shifts atoms by up to 0.11 Å."]}, "run_times": {"this_property": ["Our DFT code, r²SCAN single point with density of states (14 atoms, 180 k-points, 1,320-point k-mesh for the density of states, spin-polarised): 3.7 min on 16 vCPUs (AMD EPYC)."]}}